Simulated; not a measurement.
{"formula": "CuCoS4", "space_group": "P2/m", "property": "relaxed structure and formation energy", "method": {"name": "r²SCAN", "program": "dft", "known_error": "On magnetic metals in our tests, it missed measured formation enthalpies by 0.08 eV per atom and volumes by 2% on average. Its competing phases and elements may have used any of our builds. Put on one zero, their energies agreed within 0.13 meV per atom in nine of ten, but about one magnetic run in fifty ended in another state."}, "notes": ["A learned potential took the relaxation's first steps, and DFT finished it. No distortion of lower symmetry was looked for, except any that an order of spins or orbitals brings, so the crystal may be unstable against one.", "The hull is built from a list of measured and predicted phases of these elements, in the same method. Most of those were relaxed by a learned potential and then loosely by DFT, which in a few left the potential's cell as it was.", "In our tests the cohesive energies of 22 transition metals missed by 0.4 eV per atom on average, and a compound carries its elements' errors in proportion.", "The states at the Fermi level are averaged over about 0.1 eV.", "A label such as S1 counts that element's sites, in the structure's order.", "Without a U, r²SCAN can turn an insulating sulfide or selenide with moments into a metal, as r²SCAN did GaV₄S₈ in our tests, though most such metals had no gap in HSE06 either.", "r²SCAN can give a metal moments that are too large, or that the real one lacks, and can choose the wrong order."], "structure": {"cell": {"a": 4.635, "b": 3.55, "c": 5.627, "beta": 90.07}, "sites": [["Cu", "1a", 0, 0, 0], ["Co", "1h", 0.5, 0.5, 0.5], ["S", "2m", 0.1871, 0, 0.6009], ["S", "2n", 0.3312, 0.5, 0.1179]], "relaxed_in": "r²SCAN", "before_relaxation": {"source": "a calculated one from the Open Quantum Materials Database", "space_group": "P2/m", "cell": {"a": 4.577, "b": 3.522, "c": 5.658, "beta": 90.54}, "sites": [["Cu", "1a", 0, 0, 0], ["Co", "1h", 0.5, 0.5, 0.5], ["S", "2m", 0.197, 0, 0.6004], ["S", "2n", 0.3284, 0.5, 0.1208]]}}, "values": {"formation_energy_eV_per_atom": -0.306, "energy_above_hull_meV_per_atom": 44, "cohesive_energy_eV_per_atom": 3.71, "band_gap_eV": 0.0, "states_at_fermi_level_per_eV_per_atom": 0.4, "unenhanced_sommerfeld_coefficient_mJ_per_K2_per_mol_of_atoms": 0.94, "density_g_per_cm3": 4.5, "volume_Å3_per_atom": 15.43, "magnetic_order": "ferromagnetic", "kind_of_order_is_decided_in_this_method": true, "net_moment_μB_per_formula_unit": 1.12, "dimensions_of_bonding": 3, "is_polar": false, "nearest_neighbours_Å": {"S–S": 2.05, "Co–S": 2.29, "Cu–S": 2.41}, "neighbours": {"Cu": "6 S (2 at 2.41 and 4 at 2.44 Å) [CuS₆ octahedron, angles 87 to 93°]", "Co": "6 S (2 at 2.29 and 4 at 2.36 Å) [CoS₆ octahedron, angles 83 to 97°]", "S1": "1 S at 2.07 Å, 2 Co at 2.36 Å and 1 Cu at 2.41 Å", "S2": "1 S at 2.05 Å, 1 Co at 2.29 Å and 2 Cu at 2.44 Å"}, "shortest_distances_of_other_pairs_Å": {"Cu–Cu": 3.55, "Co–Co": 3.55}, "lowest_mixture_of_other_formulas": [{"formula": "CuCo2S4", "space_group": "Fd-3m", "share_of_atoms": 0.583, "formation_energy_eV_per_atom": -0.516, "structure_is_from": "the Materials Project"}, {"formula": "S", "share_of_atoms": 0.25}, {"formula": "CuS", "space_group": "R-3m", "share_of_atoms": 0.167, "formation_energy_eV_per_atom": -0.293, "structure_is_from": "our own calculations"}], "energy_above_that_mixture_meV_per_atom": 44}, "notes_on_the_results": {"notes": ["Through its 6 S, Cu shares edges with 2 Cu, and corners with 8 Co. Through its 6 S, Co shares edges with 2 Co, and corners with 8 Cu.", "The formation energy is relative to fcc Cu, ferromagnetic fcc Co (lower in r²SCAN than its usual form) and orthorhombic S₈.", "Another structure of this formula, one from the Materials Project in space group P2_1/c, lies 8 meV per atom below the crystal. That structure has a formation energy of −0.314 eV per atom and 15.0 Å³ per atom, and is listed with 12 atoms in its primitive cell. On its own mesh of k-points, that structure's gap is zero in r²SCAN (a full calculation may find another magnetic order, and a gap that differs by about 1 eV).", "The CuS in the mixture lies 8 meV per atom below a measured form, which is in space group P6_3/mmc (COD 9009723)."]}, "run_times": {"relaxation_and_ground_state": ["The learned potential PET-OMat, first guess at the structure, which DFT may not use (6 atoms): 9 s on 4 vCPUs (AMD EPYC).", "r²SCAN single point, 9 runs (6 atoms): from 11 s (320 k-points, light settings) to 29 s (300 k-points, spin-polarised, light settings) on 4 vCPUs (Intel Xeon), summing to 3.4 min.", "r²SCAN single point, 16 runs (spin-polarised): from 7 s (12 atoms, 160 k-points, light settings) to 99 s (24 atoms, 288 k-points) on 16 vCPUs, summing to 6.5 min.", "r²SCAN relaxation, 4 runs (spin-polarised): from 19 s (12 atoms, 192 k-points, 5 steps) to 1.8 min (24 atoms, 120 k-points, 5 steps) on 16 vCPUs (Intel Xeon), summing to 3.1 min.", "r²SCAN single point with band energies (6 atoms, 1,152 k-points, bands at 598 k-points, spin-polarised): 24 s on 16 vCPUs (Intel Xeon).", "Together these used 2.9 vCPU-hours."]}}